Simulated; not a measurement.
{"material": "amorphous TiO₂ on InP", "family": "amorphous insulators on silicon, germanium and other cubic channels", "design": {"channel": "InP", "host": "Ti", "guest": null, "share": 0.1, "nitrogen": 0}, "what": "one periodic stack of amorphous TiO₂ and InP(001), with two interfaces", "formula": "In48Ti48O108P40", "method": "A stack is periodic, with two abrupt interfaces on InP(001), and has no native oxide, interlayer, hydrogen or fixed charge. Both of the channel's faces end in In. The insulator has just enough extra anions to take the electrons of the faces' cut bonds. The insulator was melted and quenched between the faces by the learned potential PET-MAD, with every mass set to 25 u, under restraints that keep the channel whole, its back bonds free of anions, the anions apart and the film unpolarised. Then r²SCAN relaxed it for up to about eight steps at one k-point, with the channel's inner planes held, and lined up the two sides by the potentials at their atoms. The insulator's edges are medians over 6 cells of the glass alone, which PET-MAD quenched and r²SCAN relaxed. They are from PBE0 with 1/ε∞ of exact exchange, in one snapshot of PET-MAD's zero-point and 300 K vibrations. The channel's edges are HSE06's at r²SCAN's lattice, with the valence edge raised as spin–orbit coupling raises r²SCAN's. The code is our DFT code, but for the channel's lattice and spin–orbit shift and the glass's ε∞, which are VASP's.", "check_against_measurements": {"summary": "This method failed its check, against internal photoemission from one group on 12 channels and photoemission from seven groups on silicon. Between channels, a change in the insulator's conduction edge over the channel's valence edge was 0.68 eV off (root mean square), where 0.5 was allowed and predicting no change gives 0.70. A change of insulator was 0.69 eV off for electrons, against 0.64, and 0.87 for holes, against 0.92. Without silica, both were about twice as far off as predicting no change. Against internal photoemission, the conduction edges of insulators other than silica lay 0.5 eV too low on silicon, on average, and 0.5 eV too high on germanium. Barriers for holes were 0.7 eV too high on average, and Al₂O₃'s and HfO₂'s on silicon 0.9 to 2.3 eV too high. Nine of the alloy channels weren't compared, SiGe among them. The channel's gap, which the barrier for electrons subtracts, is unchecked, as are the density, the permittivity and the bonds.", "properties": {}}, "caveats": ["The potential feels no long-range field, and it sets where the ions near the interface end up, and so the interface's dipole. Melting eight pairs again in r²SCAN moved their mean barriers by up to 0.7 eV, and the standard errors leave that out.", "A stack has a gap if r²SCAN gives it over 0.3 eV at its one k-point. The others are averaged in, and the mean is unsound if they are the majority.", "By our own rule, a cell is partly crystallised if its cations' strongest Bragg peak is over half a perfect crystal's. Glassy ones have 0.15 to 0.4 of it, and some lie between.", "The hybrid's gaps of these glasses can miss those of real films by about 2 eV either way. Silica's is 9.9 eV against a measured 8.9 (Afanas'ev and Stesmans, 2000)."], "this_stack": {"electron_barrier_ev": 1.064, "hole_barrier_ev": 2.267, "r2scan_gap_at_one_k_point_ev": 1.526}, "mean_of_all_stacks": {"electron_barrier_ev": 1.277, "hole_barrier_ev": 2.055, "percent_with_a_gap": 100.0}, "partly_crystallised": false, "strongest_bragg_peak_of_the_cations": 0.25, "mean_atom_of_the_channel_faces": {"bonds_to_insulator_anions": 2.75, "bonds_to_insulator_cations": 0.5, "bonds_along_the_face": 0.0, "share_with_under_four_bonds": 0.062}, "largest_force_left_ev_angstrom": 0.116, "quench_ps": 13.8, "structure_from_learned_potential": {"lattice_angstrom": [[11.81, 0.0, 0.0], [0.0, 11.81, 0.0], [0.0, 0.0, 32.397]], "sites_fractional": [["In", 0.0003, 0.987, 0.4511], ["In", 0.2613, 0.2396, 0.4657], ["In", 0.9938, 0.5013, 0.4478], ["In", 0.2205, 0.7378, 0.4506], ["In", 0.5062, 0.0111, 0.4585], ["In", 0.7691, 0.2494, 0.4574], ["In", 0.4983, 0.4738, 0.462], ["In", 0.765, 0.7537, 0.4592], ["P", 0.1329, 0.3663, 0.4153], ["P", 0.3791, 0.1292, 0.4116], ["P", 0.1211, 0.8704, 0.4012], ["P", 0.3783, 0.6213, 0.4156], ["P", 0.6293, 0.3699, 0.4126], ["P", 0.8807, 0.123, 0.4093], ["P", 0.6276, 0.8763, 0.4135], ["P", 0.8649, 0.6263, 0.4056], ["In", 0.0058, 0.2517, 0.3653], ["In", 0.2546, 0.005, 0.3652], ["In", 0.9937, 0.7444, 0.3611], ["In", 0.2518, 0.4992, 0.367], ["In", 0.5023, 0.2505, 0.3655], ["In", 0.747, 0.9992, 0.3654], ["In", 0.4995, 0.7511, 0.3674], ["In", 0.743, 0.4953, 0.3639], ["P", 0.125, 0.125, 0.319], ["P", 0.375, 0.375, 0.319], ["P", 0.125, 0.625, 0.319], ["P", 0.375, 0.875, 0.319], ["P", 0.625, 0.125, 0.319], ["P", 0.875, 0.375, 0.319], ["P", 0.625, 0.625, 0.319], ["P", 0.875, 0.875, 0.319], ["In", 0.0, 0.0, 0.2734], ["In", 0.25, 0.25, 0.2734], ["In", 0.0, 0.5, 0.2734], ["In", 0.25, 0.75, 0.2734], ["In", 0.5, 0.0, 0.2734], ["In", 0.75, 0.25, 0.2734], ["In", 0.5, 0.5, 0.2734], ["In", 0.75, 0.75, 0.2734], ["P", 0.125, 0.375, 0.2278], ["P", 0.375, 0.125, 0.2278], ["P", 0.125, 0.875, 0.2278], ["P", 0.375, 0.625, 0.2278], ["P", 0.625, 0.375, 0.2278], ["P", 0.875, 0.125, 0.2278], ["P", 0.625, 0.875, 0.2278], ["P", 0.875, 0.625, 0.2278], ["In", 0.0, 0.25, 0.1823], ["In", 0.25, 0.0, 0.1823], ["In", 0.0, 0.75, 0.1823], ["In", 0.25, 0.5, 0.1823], ["In", 0.5, 0.25, 0.1823], ["In", 0.75, 0.0, 0.1823], ["In", 0.5, 0.75, 0.1823], ["In", 0.75, 0.5, 0.1823], ["P", 0.125, 0.125, 0.1367], ["P", 0.375, 0.375, 0.1367], ["P", 0.125, 0.625, 0.1367], ["P", 0.375, 0.875, 0.1367], ["P", 0.625, 0.125, 0.1367], ["P", 0.875, 0.375, 0.1367], ["P", 0.625, 0.625, 0.1367], ["P", 0.875, 0.875, 0.1367], ["In", 0.0016, 0.9983, 0.0899], ["In", 0.2521, 0.2496, 0.0917], ["In", 0.0009, 0.4963, 0.0918], ["In", 0.246, 0.7566, 0.0903], ["In", 0.4976, 0.0031, 0.0912], ["In", 0.7484, 0.2548, 0.0896], ["In", 0.4995, 0.5, 0.0901], ["In", 0.7464, 0.756, 0.0908], ["P", 0.1222, 0.3681, 0.0485], ["P", 0.3773, 0.1297, 0.0464], ["P", 0.1364, 0.8919, 0.0389], ["P", 0.3646, 0.6229, 0.0447], ["P", 0.6286, 0.3856, 0.0429], ["P", 0.8815, 0.1292, 0.0456], ["P", 0.6265, 0.8851, 0.0446], ["P", 0.8747, 0.6276, 0.0473], ["In", 0.0074, 0.2453, 0.995], ["In", 0.2676, 0.0346, 0.986], ["In", 0.0321, 0.7261, 0.0103], ["In", 0.2392, 0.4917, 0.0], ["In", 0.5, 0.2551, 0.9984], ["In", 0.7364, 0.0329, 0.0006], ["In", 0.4807, 0.766, 0.007], ["In", 0.7612, 0.5123, 0.9955], ["Ti", 0.2585, 0.9821, 0.623], ["O", 0.9199, 0.2892, 0.7436], ["O", 0.0035, 0.657, 0.6508], ["Ti", 0.4604, 0.1355, 0.6885], ["O", 0.3497, 0.9502, 0.4951], ["O", 0.3099, 0.5449, 0.679], ["O", 0.0126, 0.2272, 0.5623], ["Ti", 0.0767, 0.7535, 0.6171], ["O", 0.7878, 0.5857, 0.6458], ["O", 0.4, 0.169, 0.9494], ["O", 0.3757, 0.3645, 0.4878], ["Ti", 0.6726, 0.0929, 0.5303], ["O", 0.5202, 0.1784, 0.6405], ["O", 0.9386, 0.0271, 0.6031], ["O", 0.3088, 0.488, 0.7531], ["Ti", 0.6512, 0.1443, 0.8483], ["O", 0.0038, 0.4272, 0.8868], ["O", 0.4545, 0.9322, 0.7958], ["Ti", 0.4037, 0.4242, 0.7176], ["O", 0.4499, 0.7728, 0.5519], ["Ti", 0.3354, 0.0168, 0.7814], ["Ti", 0.5527, 0.2805, 0.6008], ["O", 0.59, 0.2175, 0.8956], ["Ti", 0.5317, 0.6595, 0.7075], ["Ti", 0.0151, 0.0543, 0.654], ["O", 0.6551, 0.1743, 0.973], ["O", 0.928, 0.0504, 0.7922], ["O", 0.8089, 0.548, 0.8439], ["O", 0.8773, 0.2171, 0.9498], ["O", 0.5018, 0.174, 0.8271], ["O", 0.2034, 0.395, 0.5402], ["O", 0.218, 0.3134, 0.6162], ["O", 0.011, 0.6745, 0.8174], ["Ti", 0.2698, 0.6335, 0.7347], ["O", 0.6438, 0.3869, 0.6234], ["O", 0.4385, 0.5582, 0.5162], ["O", 0.2531, 0.9523, 0.5664], ["O", 0.5792, 0.7568, 0.835], ["Ti", 0.4898, 0.8783, 0.647], ["O", 0.6436, 0.99, 0.848], ["O", 0.6454, 0.6473, 0.5823], ["Ti", 0.1624, 0.2635, 0.5654], ["Ti", 0.1985, 0.9969, 0.5094], ["O", 0.2161, 0.6998, 0.6129], ["O", 0.8614, 0.4046, 0.4793], ["O", 0.7858, 0.9552, 0.9472], ["O", 0.144, 0.2713, 0.7009], ["Ti", 0.7435, 0.7392, 0.7402], ["Ti", 0.7065, 0.7214, 0.6264], ["O", 0.8701, 0.6388, 0.506], ["O", 0.362, 0.3686, 0.9775], ["O", 0.6314, 0.8673, 0.6221], ["Ti", 0.4376, 0.1709, 0.8935], ["O", 0.3764, 0.29, 0.6871], ["Ti", 0.9006, 0.5971, 0.7951], ["O", 0.1683, 0.0686, 0.4609], ["O", 0.9514, 0.4537, 0.7973], ["O", 0.7213, 0.0532, 0.6519], ["Ti", 0.1905, 0.9873, 0.8707], ["O", 0.8625, 0.6244, 0.7339], ["O", 0.65, 0.5131, 0.5073], ["Ti", 0.2401, 0.2321, 0.6616], ["Ti", 0.6053, 0.7129, 0.9261], ["O", 0.456, 0.7255, 0.9423], ["O", 0.1689, 0.7355, 0.7045], ["O", 0.8324, 0.8006, 0.6145], ["Ti", 0.7986, 0.5036, 0.5175], ["O", 0.3815, 0.8252, 0.8716], ["Ti", 0.1023, 0.7856, 0.7971], ["Ti", 0.5053, 0.8885, 0.8457], ["Ti", 0.1907, 0.8811, 0.7014], ["O", 0.0653, 0.076, 0.8767], ["O", 0.9115, 0.8446, 0.4787], ["O", 0.4336, 0.3268, 0.5702], ["O", 0.5289, 0.9748, 0.6894], ["O", 0.0862, 0.6357, 0.4774], ["O", 0.7923, 0.7275, 0.7984], ["O", 0.8195, 0.0966, 0.7292], ["O", 0.7038, 0.4003, 0.9468], ["O", 0.7711, 0.0015, 0.5622], ["O", 0.2399, 0.9224, 0.7538], ["Ti", 0.8537, 0.1852, 0.7757], ["O", 0.6707, 0.7275, 0.6857], ["Ti", 0.6927, 0.0287, 0.7044], ["O", 0.4254, 0.9643, 0.6061], ["O", 0.9188, 0.2344, 0.8291], ["O", 0.5457, 0.9909, 0.5276], ["O", 0.369, 0.5317, 0.5915], ["O", 0.8321, 0.4525, 0.5693], ["O", 0.9001, 0.9468, 0.6745], ["Ti", 0.7973, 0.9535, 0.6169], ["O", 0.2524, 0.9612, 0.9233], ["O", 0.1657, 0.1806, 0.9684], ["O", 0.7792, 0.351, 0.8778], ["Ti", 0.9137, 0.3848, 0.8461], ["O", 0.4037, 0.1308, 0.7499], ["O", 0.3996, 0.7095, 0.731], ["O", 0.1187, 0.8985, 0.6407], ["O", 0.9464, 0.4143, 0.9812], ["O", 0.4454, 0.0197, 0.8872], ["O", 0.4942, 0.3471, 0.758], ["O", 0.7568, 0.8956, 0.7337], ["O", 0.0355, 0.478, 0.7079], ["O", 0.3227, 0.0892, 0.6673], ["O", 0.1572, 0.1073, 0.6256], ["Ti", 0.534, 0.2117, 0.7724], ["O", 0.8624, 0.5602, 0.9316], ["O", 0.8209, 0.1614, 0.5135], ["Ti", 0.9968, 0.3221, 0.6975], ["Ti", 0.4174, 0.9169, 0.5482], ["Ti", 0.5572, 0.6573, 0.5352], ["Ti", 0.3556, 0.4369, 0.5437], ["Ti", 0.9294, 0.0725, 0.8522], ["O", 0.1357, 0.8686, 0.8427], ["O", 0.6346, 0.1323, 0.4756], ["Ti", 0.7444, 0.2435, 0.93], ["O", 0.3168, 0.8826, 0.6663], ["O", 0.0225, 0.7512, 0.5643], ["O", 0.6027, 0.1525, 0.7225], ["O", 0.2691, 0.0585, 0.8292], ["O", 0.7849, 0.12, 0.8829], ["Ti", 0.9308, 0.9623, 0.7321], ["O", 0.2311, 0.1639, 0.5287], ["Ti", 0.0143, 0.4893, 0.9412], ["O", 0.749, 0.7689, 0.8907], ["O", 0.8795, 0.9341, 0.8651], ["O", 0.8924, 0.4063, 0.66], ["O", 0.6299, 0.5881, 0.8891], ["Ti", 0.9293, 0.5608, 0.6841], ["O", 0.1424, 0.8425, 0.4976], ["O", 0.7007, 0.2013, 0.7963], ["O", 0.5803, 0.875, 0.9138], ["O", 0.6592, 0.6597, 0.9733], ["Ti", 0.0067, 0.7455, 0.509], ["O", 0.3944, 0.9074, 0.9807], ["O", 0.4694, 0.7165, 0.6505], ["Ti", 0.4105, 0.8858, 0.9229], ["O", 0.2132, 0.6922, 0.7827], ["Ti", 0.7113, 0.6884, 0.8454], ["O", 0.6141, 0.6771, 0.7559], ["Ti", 0.7836, 0.4478, 0.6216], ["Ti", 0.34, 0.6235, 0.6325], ["Ti", 0.9279, 0.1011, 0.5496], ["O", 0.6367, 0.2062, 0.5636], ["Ti", 0.2642, 0.2872, 0.9418], ["O", 0.999, 0.8437, 0.7571], ["Ti", 0.7476, 0.935, 0.8957], ["O", 0.3106, 0.263, 0.8887], ["O", 0.0725, 0.0104, 0.7089], ["O", 0.1618, 0.4085, 0.9453], ["O", 0.6257, 0.7371, 0.4974], ["Ti", 0.7509, 0.4915, 0.9023], ["O", 0.097, 0.6071, 0.9707], ["O", 0.0238, 0.0221, 0.5188], ["O", 0.9645, 0.1907, 0.6647], ["O", 0.5255, 0.5107, 0.7007]]}, "structure_after_r2scan": {"lattice_angstrom": [[11.81, 0.0, 0.0], [0.0, 11.81, 0.0], [0.0, 0.0, 32.397]], "sites_fractional": [["In", 0.0009, 0.9847, 0.4518], ["In", 0.2628, 0.2373, 0.4641], ["In", 0.9943, 0.4996, 0.449], ["In", 0.2203, 0.7356, 0.4507], ["In", 0.5084, 0.01, 0.4584], ["In", 0.7702, 0.2471, 0.4579], ["In", 0.4995, 0.4758, 0.4603], ["In", 0.7663, 0.7524, 0.4587], ["P", 0.133, 0.3656, 0.4156], ["P", 0.381, 0.1268, 0.4112], ["P", 0.1211, 0.8682, 0.4016], ["P", 0.3788, 0.6221, 0.4154], ["P", 0.6312, 0.3683, 0.4127], ["P", 0.882, 0.1217, 0.4097], ["P", 0.629, 0.8754, 0.4136], ["P", 0.8659, 0.6235, 0.4063], ["In", 0.0055, 0.2515, 0.3654], ["In", 0.2537, 0.0034, 0.3652], ["In", 0.993, 0.7435, 0.3613], ["In", 0.2515, 0.4994, 0.3671], ["In", 0.5029, 0.2505, 0.3655], ["In", 0.7477, 0.9996, 0.3654], ["In", 0.5003, 0.7513, 0.367], ["In", 0.7431, 0.4948, 0.3638], ["P", 0.125, 0.125, 0.319], ["P", 0.375, 0.375, 0.319], ["P", 0.125, 0.625, 0.319], ["P", 0.375, 0.875, 0.319], ["P", 0.625, 0.125, 0.319], ["P", 0.875, 0.375, 0.319], ["P", 0.625, 0.625, 0.319], ["P", 0.875, 0.875, 0.319], ["In", 0.0, 0.0, 0.2734], ["In", 0.25, 0.25, 0.2734], ["In", 0.0, 0.5, 0.2734], ["In", 0.25, 0.75, 0.2734], ["In", 0.5, 0.0, 0.2734], ["In", 0.75, 0.25, 0.2734], ["In", 0.5, 0.5, 0.2734], ["In", 0.75, 0.75, 0.2734], ["P", 0.125, 0.375, 0.2278], ["P", 0.375, 0.125, 0.2278], ["P", 0.125, 0.875, 0.2278], ["P", 0.375, 0.625, 0.2278], ["P", 0.625, 0.375, 0.2278], ["P", 0.875, 0.125, 0.2278], ["P", 0.625, 0.875, 0.2278], ["P", 0.875, 0.625, 0.2278], ["In", 0.0, 0.25, 0.1823], ["In", 0.25, 0.0, 0.1823], ["In", 0.0, 0.75, 0.1823], ["In", 0.25, 0.5, 0.1823], ["In", 0.5, 0.25, 0.1823], ["In", 0.75, 0.0, 0.1823], ["In", 0.5, 0.75, 0.1823], ["In", 0.75, 0.5, 0.1823], ["P", 0.125, 0.125, 0.1367], ["P", 0.375, 0.375, 0.1367], ["P", 0.125, 0.625, 0.1367], ["P", 0.375, 0.875, 0.1367], ["P", 0.625, 0.125, 0.1367], ["P", 0.875, 0.375, 0.1367], ["P", 0.625, 0.625, 0.1367], ["P", 0.875, 0.875, 0.1367], ["In", 0.001, 0.9984, 0.0902], ["In", 0.2512, 0.2501, 0.0916], ["In", 0.999, 0.4979, 0.0914], ["In", 0.2475, 0.7544, 0.0904], ["In", 0.4962, 0.0036, 0.0914], ["In", 0.7486, 0.2537, 0.0894], ["In", 0.4993, 0.4995, 0.0901], ["In", 0.7467, 0.7556, 0.0913], ["P", 0.1186, 0.3671, 0.0483], ["P", 0.3738, 0.1273, 0.0461], ["P", 0.1334, 0.8871, 0.0393], ["P", 0.3625, 0.6194, 0.0442], ["P", 0.627, 0.3841, 0.0422], ["P", 0.8813, 0.1278, 0.0451], ["P", 0.6247, 0.8834, 0.0458], ["P", 0.8705, 0.6269, 0.046], ["In", 0.006, 0.2442, 0.9941], ["In", 0.2577, 0.0232, 0.989], ["In", 0.0278, 0.7239, 0.0087], ["In", 0.2345, 0.4886, 0.9995], ["In", 0.4958, 0.2545, 0.9991], ["In", 0.734, 0.028, 0.002], ["In", 0.4866, 0.7577, 0.0074], ["In", 0.7598, 0.5066, 0.9942], ["Ti", 0.258, 0.9759, 0.623], ["O", 0.937, 0.2666, 0.7463], ["O", 0.9982, 0.6448, 0.6516], ["Ti", 0.4651, 0.1285, 0.6879], ["O", 0.3516, 0.9478, 0.495], ["O", 0.308, 0.5351, 0.6778], ["O", 0.0165, 0.2239, 0.563], ["Ti", 0.0748, 0.7427, 0.6182], ["O", 0.7832, 0.5769, 0.6467], ["O", 0.4032, 0.1726, 0.9493], ["O", 0.3767, 0.3651, 0.4862], ["Ti", 0.6765, 0.0897, 0.5305], ["O", 0.5199, 0.1725, 0.6391], ["O", 0.936, 0.0217, 0.604], ["O", 0.3062, 0.4746, 0.7521], ["Ti", 0.6552, 0.1307, 0.8494], ["O", 0.9969, 0.4254, 0.8864], ["O", 0.4621, 0.9255, 0.7953], ["Ti", 0.4085, 0.4116, 0.7195], ["O", 0.4514, 0.7714, 0.5523], ["Ti", 0.3413, 0.0058, 0.7794], ["Ti", 0.5537, 0.2758, 0.5996], ["O", 0.5946, 0.2057, 0.8954], ["Ti", 0.5235, 0.6512, 0.7074], ["Ti", 0.0111, 0.0437, 0.6555], ["O", 0.6547, 0.1705, 0.9745], ["O", 0.9297, 0.0275, 0.793], ["O", 0.7814, 0.5454, 0.8442], ["O", 0.8783, 0.2109, 0.9483], ["O", 0.5056, 0.1659, 0.8268], ["O", 0.2054, 0.3986, 0.5392], ["O", 0.2327, 0.2956, 0.6129], ["O", 0.9939, 0.6407, 0.8178], ["Ti", 0.2637, 0.6182, 0.7324], ["O", 0.6393, 0.3823, 0.6249], ["O", 0.4391, 0.5591, 0.515], ["O", 0.254, 0.9547, 0.5662], ["O", 0.5508, 0.7427, 0.8401], ["Ti", 0.4875, 0.8711, 0.6465], ["O", 0.6366, 0.9764, 0.8503], ["O", 0.6435, 0.6411, 0.5823], ["Ti", 0.1662, 0.2645, 0.5623], ["Ti", 0.2002, 0.9909, 0.5088], ["O", 0.2132, 0.6881, 0.6122], ["O", 0.8617, 0.4025, 0.4804], ["O", 0.7716, 0.945, 0.9479], ["O", 0.1463, 0.273, 0.6974], ["Ti", 0.7328, 0.7312, 0.7406], ["Ti", 0.704, 0.7131, 0.6266], ["O", 0.8739, 0.6338, 0.5077], ["O", 0.3552, 0.3679, 0.9768], ["O", 0.6307, 0.8587, 0.6229], ["Ti", 0.4365, 0.1674, 0.8938], ["O", 0.38, 0.2807, 0.6878], ["Ti", 0.8747, 0.5774, 0.7956], ["O", 0.1677, 0.0666, 0.4617], ["O", 0.9076, 0.4277, 0.7989], ["O", 0.7218, 0.0472, 0.6508], ["Ti", 0.2064, 0.9501, 0.8692], ["O", 0.8471, 0.6111, 0.7349], ["O", 0.6514, 0.5133, 0.507], ["Ti", 0.2444, 0.2227, 0.6604], ["Ti", 0.5856, 0.7035, 0.9254], ["O", 0.434, 0.7178, 0.941], ["O", 0.1658, 0.7228, 0.7016], ["O", 0.8301, 0.7916, 0.6143], ["Ti", 0.799, 0.5007, 0.5185], ["O", 0.3517, 0.8378, 0.8698], ["Ti", 0.0838, 0.7552, 0.7993], ["Ti", 0.4911, 0.8833, 0.848], ["Ti", 0.19, 0.8679, 0.6999], ["O", 0.0754, 0.0428, 0.8755], ["O", 0.9129, 0.8408, 0.4797], ["O", 0.4401, 0.3232, 0.5669], ["O", 0.5299, 0.9677, 0.6886], ["O", 0.0872, 0.634, 0.4779], ["O", 0.7773, 0.7183, 0.7992], ["O", 0.8243, 0.0831, 0.7304], ["O", 0.7007, 0.3902, 0.9455], ["O", 0.77, 0.9922, 0.5615], ["O", 0.2554, 0.9137, 0.7482], ["Ti", 0.8618, 0.1666, 0.7776], ["O", 0.6644, 0.7176, 0.6863], ["Ti", 0.697, 0.0201, 0.7035], ["O", 0.427, 0.9611, 0.606], ["O", 0.9318, 0.2081, 0.8318], ["O", 0.5466, 0.9906, 0.5279], ["O", 0.3743, 0.5256, 0.5908], ["O", 0.8286, 0.4463, 0.5707], ["O", 0.8955, 0.935, 0.6753], ["Ti", 0.7954, 0.9449, 0.6156], ["O", 0.245, 0.9453, 0.9269], ["O", 0.1659, 0.1735, 0.9691], ["O", 0.7775, 0.3378, 0.8764], ["Ti", 0.9129, 0.3563, 0.8485], ["O", 0.4097, 0.1244, 0.7496], ["O", 0.3893, 0.6997, 0.7307], ["O", 0.1166, 0.8885, 0.64], ["O", 0.937, 0.4135, 0.9816], ["O", 0.4341, 0.0175, 0.889], ["O", 0.5003, 0.339, 0.7597], ["O", 0.7532, 0.8854, 0.734], ["O", 0.0279, 0.4702, 0.7115], ["O", 0.3265, 0.0805, 0.6674], ["O", 0.1543, 0.0964, 0.6306], ["Ti", 0.5395, 0.2013, 0.7728], ["O", 0.8506, 0.5553, 0.9314], ["O", 0.8244, 0.1568, 0.5141], ["Ti", 0.9965, 0.3129, 0.6984], ["Ti", 0.4198, 0.9159, 0.5482], ["Ti", 0.5583, 0.6556, 0.5346], ["Ti", 0.3597, 0.4347, 0.5413], ["Ti", 0.939, 0.0466, 0.8534], ["O", 0.1287, 0.8393, 0.843], ["O", 0.6372, 0.1297, 0.4761], ["Ti", 0.7408, 0.236, 0.9314], ["O", 0.316, 0.8713, 0.6634], ["O", 0.0229, 0.7479, 0.5655], ["O", 0.6081, 0.1439, 0.7217], ["O", 0.2669, 0.0349, 0.8265], ["O", 0.7873, 0.1006, 0.8823], ["Ti", 0.9296, 0.9456, 0.7333], ["O", 0.2352, 0.1661, 0.527], ["Ti", 0.0105, 0.4836, 0.9413], ["O", 0.732, 0.7593, 0.8904], ["O", 0.8795, 0.912, 0.8679], ["O", 0.8893, 0.3974, 0.6619], ["O", 0.6171, 0.5754, 0.8923], ["Ti", 0.9231, 0.551, 0.6856], ["O", 0.1442, 0.84, 0.4984], ["O", 0.7076, 0.1848, 0.7968], ["O", 0.5611, 0.8647, 0.9134], ["O", 0.6375, 0.6614, 0.9746], ["Ti", 0.0059, 0.7413, 0.5099], ["O", 0.3985, 0.9057, 0.9825], ["O", 0.4669, 0.7081, 0.6506], ["Ti", 0.3993, 0.8759, 0.9266], ["O", 0.1969, 0.6734, 0.78], ["Ti", 0.6908, 0.6814, 0.8454], ["O", 0.6, 0.6753, 0.7565], ["Ti", 0.7804, 0.4394, 0.6227], ["Ti", 0.3393, 0.6146, 0.6317], ["Ti", 0.9315, 0.0986, 0.5506], ["O", 0.6457, 0.204, 0.5645], ["Ti", 0.2613, 0.2797, 0.9419], ["O", 0.994, 0.8225, 0.7583], ["Ti", 0.7443, 0.9253, 0.8956], ["O", 0.306, 0.2547, 0.8887], ["O", 0.0695, 0.9921, 0.7103], ["O", 0.1496, 0.3969, 0.946], ["O", 0.6301, 0.7376, 0.4985], ["Ti", 0.7452, 0.4842, 0.9006], ["O", 0.093, 0.6021, 0.9697], ["O", 0.0253, 0.0189, 0.5198], ["O", 0.9609, 0.1799, 0.6673], ["O", 0.526, 0.5018, 0.7015]]}, "definitions": "The barrier for holes is the channel's valence edge less the insulator's, and that for electrons is the insulator's conduction edge less the channel's. By our own rule, the glass's valence edge passes over one filled level for every 20 anions, which in oxides usually puts it 0.2 to 0.7 eV under the highest, and with nitrogen can put it further. Its conduction edge passes over up to as many empty levels that are spread over fewer than ten atoms.", "run_times": ["r²SCAN and HSE06 on the channel's crystal in our DFT code (8 atoms): 28 s on 16 vCPUs (AMD EPYC).", "melt, quench and vibrations of the glass with PET-MAD, 6 runs (105 atoms): 1,273 to 3,228 s each on 4 vCPUs (AMD EPYC, Intel Xeon).", "r²SCAN relaxation of the glass in our DFT code, 6 runs (105 atoms): 143 to 1,404 s each on 16 vCPUs (AMD EPYC, Intel Xeon).", "levels of the glass in our DFT code, once with HSE06 and twice with dielectric-dependent PBE0, 6 runs (105 atoms): 282 to 732 s each on 16 vCPUs (AMD EPYC).", "melt and quench of the insulator on the channel with PET-MAD, 10 runs (244 atoms): 1,035 to 1,483 s each on 16 vCPUs (AMD EPYC).", "r²SCAN relaxation of the stack in our DFT code, 10 runs (244 atoms): 251 to 513 s each on 16 vCPUs (AMD EPYC, Intel Xeon)."]}